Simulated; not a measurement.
{"film": "amorphous In–Ga–Zn oxide (In:Ga:Zn = 2:3:1)", "defect": "an oxygen vacancy", "method": "Plane-wave PAW DFT in VASP 6.6.1, with the potentials In_d, Ga_d_GW, Zn, O and H, at 450 eV, in a periodic amorphous cell of about 72 metal atoms, made self-consistent at the one k-point (¼, ¼, ¼). Each run begins with a rough one in PBEsol, which in a charged cell gives a BRMIX warning, as it starts from neutral atoms. Every run is a single point at a structure that r²SCAN relaxed in our DFT code, in a cell that a learned potential had quenched. A defect's structure is a minimum from a search about one site. It needn't be the lowest there, nor its charge the stable one. The cell has one defect for about 100 O, and a uniform background cancels any charge. Its O are matched to the perfect film's by the least movement, which also names any vacant site, and a distance from the defect is from the nearest of that site and its H. The O K edge is the absorption of X-rays by one O's 1s electron, in the dipole approximation, as the mean of three polarisations. The cell is made self-consistent, without spin, with a whole 1s electron or half of one taken from that O and from the cell, in the meta-GGA r²SCAN or LAK. With that density held, the empty levels are found at four special k-points. A line's energy is its level, plus the cost in total energy of the whole hole in the same functional, plus one constant for each method, which puts crystalline ZnO's highest peak at 537.6 eV, the median of seven published spectra, which span 1.1 eV. Lines are Gaussians, 1 eV wide at half height, and there are no vibrations or excitations of a second electron. Everything is for 528 to 548 eV. The edge is where the cross-section first reaches 0.25 Mb, the mean energy is weighted by it, and a peak is a maximum that stands out by 3% of the highest. An initial-state shift is the depth of r²SCAN's 1s level with no hole, less the mean in the perfect cell. For that, the levels of the half of the atoms that lie furthest from the defect are aligned with the perfect cell's. The O is the hydroxyl's, or at a vacancy the one within 4 Å whose level the vacancy changes most, up or down. It's compared with the O at the same site of the perfect film. A film's spectrum would be the mean over all its O. The initial-state shifts aren't corrected for the charged defect's periodic images or background. In, Ga and Zn count as bonded to O within 2.65, 2.35 and 2.5 Å, and to H within 2.45, 2.2 and 2.25, and H to O within 1.3.", "film's_making": "The film is modelled by 8 cubic, periodic and stoichiometric cells of 174 atoms, with no surface and no hydrogen of their own. A learned potential cooled each from a melt, at 10 K/ps from 1,900 to 700 K, at no pressure. r²SCAN relaxed the cells to zero pressure, though a cube keeps a shear stress of about 1 GPa, and aged them: it put a vacancy (neutral, and +2) or a proton at each O, or a hydride beside each metal atom, relaxed, undid that and relaxed again, and kept any form that was over 0.04 eV lower with no O–O or metal–metal bond. A wider search can still find lower ones. A sputtered or ALD film isn't made so, and its structure may differ.", "known_errors": "At three sites in r²SCAN with a whole hole, a 3×3×3 mesh in place of the four k-points changed the cross-section by 1% on average, and moved the edge and peaks by at most 0.1 eV, though a faint peak can come or go. No larger cell was tried, and no second code has repeated a spectrum.", "lab_check": "Six measured peaks of crystalline β-Ga₂O₃, In₂O₃ and Mg(OH)₂ were compared with our nearest ones. On the scale that we had fixed beforehand, from the highest peaks of ZnO and MgO, r²SCAN's with a whole hole were 1.0 eV off on average, or 30% of the peaks' spacing, which misses our bar of 15%. That matched different peaks of MgO, so after seeing the spectra we set the scale here on ZnO alone. On it the miss is 0.5 eV (15%) with a whole hole in either functional, which is no fresh test. Half a hole does as well on the oxides, but gives no separate first peak in the hydroxide. The heights weren't checked, and we found no measured spectrum of a film like these or of a defect.", "series": "O K edges: oxygen vacancies in amorphous In–Ga–Zn oxide (In:Ga:Zn = 2:3:1)", "cell": {"name": "cell 4, site 163", "atoms_with_no_defect": "In24 Ga36 Zn12 O102", "side_Å": 13.04, "film's_density_g/cm³": 5.81}, "charge": "+2", "metals_about_the_vacant_site_in_the_perfect_film": "In2GaZn", "atoms_within_4_Å_of_the_defect_or_described_below,_by_their_numbers_in_this_cell,_xyz_in_Å": "the vacant site: 0.00 0.00 0.00; O 105: 1.14 -0.25 -1.50; In 0: 1.41 0.88 1.10; Zn 68: -0.14 1.25 -1.57; O 79: -1.88 1.28 -0.55; In 19: 0.28 -2.13 -1.06; O 172: -1.71 -1.63 -0.77; Ga 28: -2.63 -0.30 0.03; O 128: 1.16 2.42 -0.33; O 162: 1.88 -2.02 0.34; O 169: 1.18 -0.39 2.66; O 142: -2.59 -0.67 1.83; O 127: -1.28 2.10 2.15; O 90: 3.41 0.88 0.43; Ga 27: -2.31 2.71 0.65; O 111: -0.41 0.86 -3.57; Ga 37: 2.22 -0.15 -3.04; O 101: 0.03 -3.23 2.04; O 157: 1.67 2.36 2.57; O 108: -0.73 3.25 -2.06; Ga 56: -2.39 0.87 3.01; In 18: 3.79 -1.20 -0.29; O 84: -0.78 -2.27 -3.19", "O": "atom 162", "is": "the most changed O within 4 Å", "neighbours_(and_how_many_O_each_metal_has)": "Ga at 1.88 Å (4 O), In at 2.13 Å (5 O), In at 2.17 Å (6 O)", "from_the_defect_Å": 2.78, "in_the_perfect_film": "Ga at 1.85 Å (4 O), In at 2.10 Å (6 O), In at 2.12 Å (5 O)", "moved_from_there_Å": 0.38, "initial-state_shift_in_r²SCAN_eV": -0.02, "of_which_the_change_from_the_perfect_film_eV": 0.41, "absorption_in_the_perfect_film": {"cross-section_in_Mb_at_every_0.5_eV_from_528_eV": {"r²SCAN, whole hole": "0.00 0.00 0.00 0.00 0.00 0.02 0.07 0.17 0.34 0.59 0.76 0.73 0.63 0.63 0.69 0.63 0.61 0.69 0.81 0.89 0.93 0.88 0.81 0.78 0.76 0.73 0.64 0.51 0.36 0.27 0.24 0.26 0.30 0.34 0.34 0.33 0.30 0.28 0.29 0.31 0.33", "r²SCAN, half a hole": "0.00 0.00 0.00 0.00 0.02 0.06 0.12 0.22 0.38 0.58 0.71 0.67 0.59 0.65 0.68 0.66 0.66 0.75 0.89 0.98 1.01 1.00 0.99 0.98 0.99 0.99 0.91 0.69 0.48 0.37 0.33 0.34 0.38 0.40 0.40 0.36 0.33 0.33 0.33 0.34 0.38", "LAK, whole hole": "0.00 0.00 0.00 0.00 0.01 0.03 0.08 0.18 0.35 0.58 0.71 0.69 0.62 0.65 0.67 0.57 0.58 0.68 0.81 0.88 0.90 0.82 0.75 0.74 0.72 0.70 0.63 0.51 0.37 0.27 0.25 0.26 0.30 0.33 0.34 0.32 0.29 0.27 0.29 0.30 0.32"}, "peaks_in_eV_(and_Mb)": {"r²SCAN, whole hole": "533.1 (0.77), 535.0 (0.69), 538.0 (0.93), 544.9 (0.35)", "r²SCAN, half a hole": "533.1 (0.71), 538.1 (1.01), 544.7 (0.41)", "LAK, whole hole": "533.1 (0.72), 534.8 (0.68), 537.8 (0.90), 544.8 (0.34)"}, "edge_eV": {"r²SCAN, whole hole": 531.76, "r²SCAN, half a hole": 531.62, "LAK, whole hole": 531.75}, "mean_energy_eV": {"r²SCAN, whole hole": 538.54, "r²SCAN, half a hole": 538.81, "LAK, whole hole": 538.54}}, "absorption_with_the_defect": {"cross-section_in_Mb_at_every_0.5_eV_from_528_eV": {"r²SCAN, whole hole": "0.00 0.00 0.00 0.00 0.01 0.03 0.12 0.31 0.54 0.79 0.88 0.79 0.69 0.71 0.80 0.70 0.56 0.56 0.60 0.70 0.79 0.71 0.63 0.64 0.62 0.58 0.53 0.46 0.39 0.33 0.29 0.28 0.31 0.36 0.38 0.38 0.36 0.36 0.37 0.39 0.40", "r²SCAN, half a hole": "0.00 0.00 0.00 0.01 0.03 0.10 0.23 0.37 0.53 0.73 0.84 0.78 0.70 0.79 0.90 0.78 0.67 0.66 0.75 0.93 0.93 0.80 0.78 0.81 0.80 0.75 0.67 0.56 0.46 0.40 0.36 0.35 0.38 0.41 0.43 0.41 0.41 0.42 0.42 0.43 0.43", "LAK, whole hole": "0.00 0.00 0.00 0.00 0.01 0.05 0.16 0.34 0.55 0.76 0.83 0.75 0.67 0.70 0.77 0.66 0.53 0.54 0.61 0.71 0.75 0.66 0.60 0.61 0.59 0.54 0.51 0.46 0.39 0.33 0.29 0.28 0.31 0.36 0.39 0.37 0.34 0.35 0.36 0.38 0.39"}, "peaks_in_eV_(and_Mb)": {"r²SCAN, whole hole": "532.9 (0.88), 535.0 (0.80), 538.0 (0.79), 545.2 (0.39)", "r²SCAN, half a hole": "533.0 (0.84), 534.9 (0.91), 537.7 (0.96), 539.6 (0.81)", "LAK, whole hole": "532.9 (0.84), 535.0 (0.77), 537.9 (0.75), 545.0 (0.39)"}, "edge_eV": {"r²SCAN, whole hole": 531.36, "r²SCAN, half a hole": 531.07, "LAK, whole hole": 531.27}, "mean_energy_eV": {"r²SCAN, whole hole": 538.42, "r²SCAN, half a hole": 538.55, "LAK, whole hole": 538.41}}, "change_from_the_perfect_film_eV": {"edge": {"r²SCAN, whole hole": -0.41, "r²SCAN, half a hole": -0.55, "LAK, whole hole": -0.48}, "mean energy": {"r²SCAN, whole hole": -0.12, "r²SCAN, half a hole": -0.26, "LAK, whole hole": -0.13}}, "run_times": ["r²SCAN ground state, with core levels and field gradients, in VASP, 2 runs (173 to 174 atoms): 402 to 665 s each on 16 vCPUs (AMD EPYC, Intel Xeon).", "r²SCAN single point with a core hole, and its absorption at that density, in VASP, 2 runs (173 to 174 atoms): 2,111 to 2,378 s each on 16 vCPUs (AMD EPYC, Intel Xeon).", "r²SCAN single point with half a core hole, and its absorption at that density, in VASP, 2 runs (173 to 174 atoms): 3,419 to 4,999 s each on 16 vCPUs (AMD EPYC).", "LAK single point with a core hole, and its absorption at that density, in VASP, 2 runs (173 to 174 atoms): 2,315 to 2,566 s each on 16 vCPUs (AMD EPYC).", "LAK ground state, with core levels and field gradients, in VASP, 2 runs (173 to 174 atoms): 777 to 785 s each on 16 vCPUs (AMD EPYC, Intel Xeon)."]}